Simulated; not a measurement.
{"formula": "Gd(OH)Se", "space_group": "P2_1/m", "property": "band gap and magnetic moments under pressure", "method": {"name": "r²SCAN, from cells of slightly less and more volume with the shape and atoms relaxed, at 0 K", "program": "dft", "known_error": "In our tests of r²SCAN on nine mostly stiff crystals without moments, the gap's dE/d ln V was on average 1.0 eV from the measured one and its dE/dP 7 meV per GPa, though a soft crystal's error per GPa can be many times that, and those tests say nothing of a magnet's slopes."}, "notes": ["The remaining notes are on the crystal's structure and ground state.", "The gap in r²SCAN is typically 20 to 30% too narrow, by our tests.", "r²SCAN can choose the wrong magnetic order, or give one to a crystal that really has none."], "caution": "Some of these results are doubtful; see the notes after them.", "values": {"gap_slope_with_pressure_meV_per_GPa": null, "gap_slope_with_log_volume_eV": null, "least_direct_gap_slope_with_log_volume_eV": -3.05, "log_moment_slope_with_log_volume": 0.01, "hydrostatic_bulk_modulus_GPa": 62.3}, "structure": {"cell": {"a": 5.757, "b": 4.063, "c": 6.519, "beta": 114.31}, "sites": [["Gd", "2e", 0.1478, 0.25, 0.2808], ["O", "2e", 0.8297, 0.25, 0.9055], ["H", "2e", 0.6567, 0.25, 0.8959], ["Se", "2e", 0.6862, 0.25, 0.3539]], "relaxed_in": "r²SCAN", "starting_structure": "a calculated one, made by putting other elements into a structure from the Materials Project or the Crystallography Open Database and relaxing it with the learned potential PET-OMat"}, "ground_state": {"method": "r²SCAN", "program": "dft", "energy_above_hull_meV_per_atom": 0, "band_gap_eV": 2.5, "magnetic_order": "antiferromagnetic"}, "notes_on_the_results": {"notes": ["With 2% less and more volume (steps of 0.02 in ln V), and the shape and atoms relaxed, in the same magnetic order, the pressure changes by +1.30 and −1.20 GPa, which is a bulk modulus of 62.3 GPa. Each 1% of volume changes a by 0.20%, b by 0.37% and c by 0.41%, and the angles too.", "The r²SCAN gap changes by −2 meV when squeezed and by −8 meV when stretched. Those make no single slope. The squeezed side alone gives a dE/d ln V of 0.11 eV and the stretched side −0.42, and neither counts as a result.", "The least direct gap changes by +60 meV when squeezed and by −61 meV when stretched, so its dE/d ln V is −3.05 eV and its dE/dP is 48.9 meV per GPa.", "The integral of the spin density's size, which is 1.78 μB per atom, changes by −0.03% when squeezed and by +0.03% when stretched, so d ln m/d ln V is 0.01."]}, "run_times": {"this_property": ["r²SCAN relaxation in a fixed cell, 9 runs (16 atoms, 144 k-points, spin-polarised): from 17 s (2 steps) to 83 s (5 steps) on 16 vCPUs, summing to 7.4 min.", "r²SCAN single point with band energies, 3 runs (16 atoms, 144 k-points, bands at 70 k-points, spin-polarised): 34 to 49 s each on 16 vCPUs (Intel Xeon), summing to 1.9 min.", "Together these used 2.5 vCPU-hours."]}}